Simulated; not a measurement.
{"material": "amorphous Ge₃₅Se₆₅", "family": "selector and phase-change alloys", "design": {"base": "Se", "second": "Ge", "second_percent": 35, "third": null, "third_percent": 0, "fourth": null, "fourth_percent": 0}, "nominal_atomic_percent": {"Ge": 35.0, "Se": 65.0}, "method": "One cell of this glass, which learned potentials quenched from the melt and DFT then relaxed. One cell's values scatter about the glass's. The melts were cooled under a load, which was chosen to bring six trial glasses near their measured densities. So fast a quench leaves more disorder than a real glass has, and the composition may really crystallise or unmix. VASP then calculated the cells in r²SCAN+rVV10 at one k-point, without spin. A cell counts as relaxed if no force is over 0.15 eV/Å. A learned potential proposes how the ions follow a strain or a field, and directions in which it slides are pinned. That can leave one cell's modulus a fifth too high. The moduli are Voigt's averages, an upper bound. Neighbours are counted within 0.4 Å of the sum of their covalent radii but not across four-membered rings, and their means are over the atoms. The mean bond length averages each kind of bond's median. The formation energy is from the elements' crystals and molecules, whose runs had their own cutoff and k-meshes, with no correction. The electrons' responses are plain r²SCAN's. The spectrum is of independent electrons on a finer mesh, with the empty bands raised by HSE06's shift. Tauc's line is fitted where α is 100,000 to 400,000 per cm. The index is at 1550 nm, from that spectrum alone. The index leaves out the defects' absorption, below the Tauc gap or under 0.25 eV in r²SCAN. A nearly gapless cell's index can be a fifth from the others'.", "check_against_measurements": {"summary": "Against measurements on chalcogenide films and glasses, this method's mean error, and its root-mean-square error in a change, were: density 3% low and 4% (32 cases, and 1 with no value); Young's modulus 14% low and 20% (32 cases); index 7% high and 11% (18 cases); dielectric constant κ 4% high and 24% (8 cases, and 2 with no value); Tauc gap 22% low and 29% (27 cases). Over amorphous materials of all sorts, they were 1% high and 2% for 50 bond lengths, and 1% high and 13% for 53 coordination numbers. Between like materials the Tauc gap did no better than predicting no change. There were too few cases to judge dielectric constant κ. No formation energy or thermal conductivity was compared.", "properties": {"density": {"bar": "met", "least_change_taken_as_resolved": "10%"}, "Young's modulus": {"bar": "missed, with an error in a change of 20%, against a bar of 13% and 44% for predicting no change", "least_change_taken_as_resolved": "22%"}, "refractive index": {"bar": "missed, with an error in a change of 11%, against a bar of 3.5% and 22% for predicting no change", "least_change_taken_as_resolved": "13%"}, "mean bond length": {"bar": "missed, with an error in a change of 2.7% among films, against a bar of 2% and 22% for predicting no change", "least_change_taken_as_resolved": "4%"}, "mean coordination number": {"bar": "missed, with an error in a change of 13% (15% among films), against a bar of 10% and 69% for predicting no change", "least_change_taken_as_resolved": "17%"}}, "failed": {"Tauc gap, between like materials": "an error in a change of 29%, against a bar of 9% and 24% for predicting no change"}}, "atoms_in_the_cell": {"Ge": 35, "Se": 65}, "density_g_per_cm3": 4.301, "youngs_modulus_gpa": 20.928, "mean_coordination": 2.68, "mean_bond_length_angstrom": 2.386, "formation_energy_ev_per_atom": -0.204, "static_dielectric_constant": 9.417, "refractive_index": 2.561, "tauc_gap_ev": 1.38, "bulk_modulus_gpa": 14.819, "shear_modulus_gpa": 8.275, "electronic_dielectric_constant": 6.401, "hse06_gap_between_levels_at_gamma_ev": 1.871, "failures": [], "structure_from_the_learned_potential": {"cubic_cell_side_angstrom": 14.322, "positions_angstrom": {"Ge": [[11.708, 0.147, 6.804], [0.454, 5.401, 3.897], [7.989, 13.162, 2.172], [2.553, 8.243, 3.314], [8.169, 10.738, 4.764], [8.599, 13.994, 13.019], [0.121, 1.635, 13.744], [13.89, 1.072, 7.655], [2.339, 8.395, 7.211], [3.172, 14.296, 7.283], [13.129, 10.885, 6.774], [8.385, 7.096, 11.102], [10.438, 5.011, 5.246], [5.266, 7.135, 8.905], [13.455, 10.319, 0.485], [8.121, 4.913, 14.016], [4.211, 5.013, 2.908], [10.41, 8.742, 4.623], [13.169, 0.853, 11.085], [11.911, 11.967, 2.872], [6.479, 0.021, 8.481], [5.169, 3.333, 13.26], [11.224, 7.521, 12.116], [3.481, 10.231, 14.224], [2.557, 3.568, 0.722], [6.834, 11.613, 13.371], [7.648, 5.051, 3.398], [12.945, 2.74, 4.854], [2.099, 5.776, 9.606], [14.28, 8.116, 13.945], [1.007, 12.799, 0.633], [5.655, 13.559, 4.879], [4.526, 3.222, 8.869], [13.801, 8.424, 9.545], [9.873, 0.021, 9.742]], "Se": [[2.033, 8.896, 12.931], [9.336, 12.733, 4.126], [4.139, 6.811, 4.396], [13.344, 2.553, 9.448], [0.498, 0.622, 1.53], [11.199, 10.358, 1.135], [3.784, 2.229, 6.857], [5.847, 3.539, 3.619], [2.61, 3.542, 10.241], [11.984, 6.152, 13.923], [3.772, 7.074, 10.704], [9.176, 8.471, 12.859], [1.65, 9.481, 5.196], [4.109, 5.404, 0.512], [3.274, 13.606, 5.006], [8.764, 9.27, 3.004], [13.111, 3.9, 2.819], [12.112, 4.115, 6.589], [8.042, 12.834, 9.432], [1.836, 6.082, 7.261], [11.991, 13.274, 10.233], [2.263, 3.631, 3.138], [4.668, 8.788, 7.298], [10.405, 4.389, 13.662], [7.612, 6.45, 1.468], [7.552, 6.699, 5.155], [1.077, 0.491, 11.892], [13.885, 12.108, 13.254], [12.435, 10.04, 4.456], [7.222, 2.798, 0.157], [8.809, 5.625, 6.809], [12.185, 1.65, 13.082], [1.466, 9.646, 9.066], [9.053, 11.707, 12.498], [14.281, 6.257, 10.508], [6.156, 0.21, 2.775], [9.201, 9.532, 6.546], [4.176, 9.42, 2.041], [3.288, 12.614, 0.044], [12.769, 9.289, 11.617], [4.563, 12.971, 8.652], [0.878, 7.111, 2.066], [10.989, 12.247, 7.019], [10.464, 6.304, 10.237], [6.213, 1.934, 9.946], [5.891, 11.19, 5.104], [3.77, 1.67, 0.179], [0.44, 11.253, 2.348], [9.288, 1.421, 11.58], [7.219, 8.366, 9.496], [7.056, 0.582, 6.24], [12.262, 8.707, 7.799], [5.341, 9.928, 12.666], [1.107, 13.717, 8.327], [11.463, 6.731, 3.994], [9.396, 3.509, 3.726], [0.683, 2.206, 5.88], [6.958, 11.18, 1.359], [6.227, 13.878, 13.019], [10.034, 1.472, 7.903], [11.634, 0.815, 4.504], [0.624, 3.963, 13.823], [5.647, 5.057, 7.822], [6.93, 5.505, 12.003], [9.544, 0.048, 0.864]]}}, "structure_relaxed_by_dft": {"cubic_cell_side_angstrom": 14.363, "positions_angstrom": {"Ge": [[11.787, 0.185, 6.809], [0.519, 5.426, 3.956], [8.025, 13.146, 2.137], [2.518, 8.226, 3.307], [8.173, 10.763, 4.802], [8.621, 14.025, 13.045], [0.124, 1.637, 13.798], [13.959, 1.107, 7.666], [2.33, 8.417, 7.211], [3.217, 0.038, 7.27], [13.201, 10.871, 6.775], [8.374, 7.079, 11.167], [10.463, 4.999, 5.309], [5.261, 7.188, 8.941], [13.381, 10.364, 0.477], [8.17, 4.905, 14.086], [4.253, 5.027, 2.957], [10.399, 8.756, 4.682], [13.194, 0.842, 11.123], [11.832, 12.0, 2.872], [6.555, 0.079, 8.451], [5.214, 3.353, 13.404], [11.258, 7.483, 12.141], [3.404, 10.276, 14.262], [2.562, 3.586, 0.759], [6.787, 11.653, 13.412], [7.691, 5.063, 3.424], [13.027, 2.775, 4.847], [2.124, 5.765, 9.607], [14.167, 8.23, 13.812], [0.958, 12.832, 0.634], [5.698, 13.625, 4.851], [4.607, 3.267, 8.842], [13.899, 8.388, 9.576], [9.917, 0.025, 9.745]], "Se": [[1.966, 8.965, 12.926], [9.402, 12.73, 4.095], [4.15, 6.854, 4.41], [13.396, 2.553, 9.499], [0.508, 0.628, 1.552], [11.145, 10.308, 1.195], [3.863, 2.276, 6.83], [5.882, 3.565, 3.719], [2.676, 3.53, 10.22], [12.112, 6.185, 13.947], [3.769, 7.074, 10.733], [9.222, 8.43, 12.924], [1.607, 9.478, 5.201], [4.135, 5.426, 0.567], [3.313, 13.705, 4.991], [8.705, 9.229, 3.08], [13.21, 3.96, 2.831], [12.156, 4.084, 6.624], [8.081, 12.89, 9.403], [1.787, 6.105, 7.274], [12.013, 13.292, 10.262], [2.327, 3.607, 3.176], [4.656, 8.842, 7.332], [10.446, 4.424, 13.701], [7.618, 6.452, 1.48], [7.672, 6.717, 5.184], [1.073, 0.491, 11.935], [13.769, 12.219, 13.349], [12.426, 10.048, 4.45], [7.274, 2.784, 0.221], [8.76, 5.465, 6.847], [12.226, 1.676, 13.121], [1.495, 9.653, 9.104], [9.016, 11.728, 12.52], [0.01, 6.242, 10.579], [6.228, 0.209, 2.744], [9.215, 9.593, 6.606], [4.127, 9.401, 2.013], [3.228, 12.656, 0.006], [12.829, 9.285, 11.651], [4.616, 13.102, 8.668], [0.83, 7.087, 2.095], [11.079, 12.318, 6.975], [10.453, 6.304, 10.258], [6.374, 2.034, 9.872], [5.9, 11.264, 5.117], [3.781, 1.682, 0.235], [0.436, 11.216, 2.299], [9.343, 1.41, 11.605], [7.203, 8.394, 9.586], [7.115, 0.603, 6.19], [12.352, 8.678, 7.853], [5.26, 9.996, 12.695], [1.155, 13.787, 8.305], [11.538, 6.771, 4.153], [9.464, 3.536, 3.706], [0.721, 2.26, 5.908], [6.948, 11.167, 1.347], [6.243, 13.953, 13.103], [10.107, 1.51, 7.933], [11.739, 0.831, 4.499], [0.612, 3.976, 13.911], [5.548, 5.161, 7.734], [6.919, 5.477, 12.079], [9.605, 14.355, 0.841]]}}, "run_times": ["melt and quench on a learned NEP in LAMMPS, and an anneal on PET-MAD-S 1.6, 6 runs (100 atoms): 713 to 1,383 s each on 4 vCPUs (AMD EPYC, Intel Xeon).", "r²SCAN+rVV10 relaxation in VASP, 6 runs (100 atoms): 389 to 2,825 s each on 16 vCPUs (AMD EPYC, Intel Xeon).", "r²SCAN response to a field in VASP, 4 runs (100 atoms): 1,396 to 2,297 s each on 16 vCPUs (AMD EPYC).", "r²SCAN+rVV10 force constants in VASP, 4 runs (100 atoms): 418 to 488 s each on 16 vCPUs (AMD EPYC, Intel Xeon).", "r²SCAN+rVV10 elastic constants in VASP, 6 runs (100 atoms): 781 to 1,011 s each on 16 vCPUs (AMD EPYC, Intel Xeon).", "HSE06 levels in VASP, 4 runs (100 atoms): 139 to 210 s each on 16 vCPUs (AMD EPYC, Intel Xeon).", "r²SCAN optical spectrum in VASP, 4 runs (100 atoms): 366 to 671 s each on 16 vCPUs (AMD EPYC, Intel Xeon)."]}